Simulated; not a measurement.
{"material": "amorphous SiO₂/largely crystalline HfO₂ with an oxide layer of 50% B and 50% Y", "family": "dipole layers between amorphous silica and largely crystalline hafnia", "design": {"dopant": "B", "codopant": "Y", "share": 50}, "added_cations_1e14_per_cm2": {"B": 3.63, "Y": 3.63}, "method": "Learned potentials made this structure. NEP89 quenched the two films, and PET-MAD relaxed them, and then, with every mass set to 25 u, melted the middle of the stack at 5000 K, held it at 3200 K for 4.5 ps, cooled it to 1400 K in 9 ps and then to 100 K, and relaxed it. r²SCAN at 500 eV (PAW, Γ point, dipole correction) then relaxed it for up to 12 steps, towards 0.12 eV/Å. Atoms tagged 0 stayed where the potentials put them, and those tagged 2 moved as one body. The undoped stacks' and crystalline oxides' values were calculated beforehand in the DFT code, with the same PAW files. A threshold shift is the vacuum step of a blank, which is the same stack with a layer of HfO₂, less this stack's.", "check_against_measurements": "This method missed its check: for six elements, differences between mean shifts were 0.32 V off, where 0.25 was allowed and predicting no change gives 0.44. That supports a large change's direction, and not its size. The other quantities are unchecked. No measured shift was compared for B. Measured with Y alone, in other stacks: −0.14 V for 0.1 nm of its oxide, and −0.22 V for 0.7 nm (Zheng et al., IEEE Transactions on Electron Devices, 2022).", "limits": "There is no silicon channel, gate metal or fixed charge, and the layer was put at the interface by hand. The potentials have no explicit long-range electrostatics. PET-MAD's energies favour large dipoles more than r²SCAN's do, so it probably exaggerates differences between layers. The slab's free faces can set its gap. The melt's height is fixed by an assumed volume for each oxide, which the added thickness mostly repeats.", "note": "This is one small glass. Its step scatters from glass to glass by 0.6 to 1.2 V, depending on the layer, so only the mean of many is a prediction. A state's shares are as the DFT code divides it among the atoms, and another division would give other shares.", "zero_of_the_shifts": "The blank only adds HfO₂ to HfO₂, which should shift nothing, yet its vacuum step lies 0.26 ± 0.05 V from that of the stack with no layer, for an unknown cause. So the zero of these shifts is unsure by about that much, and those from the blank were mostly more negative than the measured ones. This layer's mean shift is negative from the blank and positive from the stack with no layer, so the calculation doesn't show which way it moves a threshold.", "threshold_shift_of_all_cells_V": {"mean": -0.194, "standard_error": 0.08, "cells": 128, "mean_from_the_stack_with_no_layer": 0.071}, "r2SCAN": {"vacuum_step_hafnia_less_silica_eV": -2.303, "slab_gap_eV": 3.697, "highest_filled_state_shares": {"O": 0.96, "Si": 0.03, "Hf": 0.0, "B": 0.0, "Y": 0.01}, "lowest_empty_state_shares": {"O": 0.39, "Si": 0.0, "Hf": 0.61, "B": 0.0, "Y": 0.0}, "threshold_shift_V": 0.397, "largest_force_left_eV_per_angstrom": 0.125, "dopants": {"B": {"effective_coordination_number": 2.91, "oxygen_bond_angstrom": 1.367, "share_of_its_oxygens_on_Si": 0.45, "share_of_its_oxygens_on_Hf": 0.36}, "Y": {"effective_coordination_number": 4.93, "oxygen_bond_angstrom": 2.226, "share_of_its_oxygens_on_Si": 0.32, "share_of_its_oxygens_on_Hf": 0.58}}, "Si_O_Si_bridges": 42, "oxygens_on_one_Si": 12, "O_O_bonds": 0}, "structure_from_the_learned_potentials": {"cell_angstrom": [10.5, 10.5, 29.0], "elements": "O O O O O Si O Si O O O O Si O Si O Si O Si O O O O Si O Si Si Si O Si O O O Si O Si Si O Si Si O O Si O O Si O Si O O O O O O O Si Si O O O O Si O O O O O O Si O O Si O Hf O O O O Hf Hf O O Hf O O Hf O O Hf O Hf O O O O O Hf O Hf O O O O O O O Hf O O O Hf Hf Hf O O Hf O Hf Hf O O O Hf Hf Hf O O O O O O Hf Hf Hf O O Hf O O O O O O Hf O O O B O Y O O O O O O Y B Y O O B Y B", "tags": "00010111010101100110000000010110111000000010110111001100010111111011110112222121121122112121222212112222122121122112121222111122211211121111121211111111111111111111", "positions_angstrom": [[1.98, 3.914, 7.941], [7.871, 2.614, 8.059], [5.545, 5.747, 6.563], [5.194, 8.278, 10.483], [4.013, 0.08, 5.983], [0.714, 1.518, 11.855], [3.264, 5.06, 10.281], [9.94, 4.33, 11.205], [9.98, 6.447, 5.181], [7.116, 8.845, 15.378], [4.756, 4.007, 8.331], [6.002, 1.058, 11.005], [0.583, 4.335, 8.671], [7.208, 9.719, 9.464], [3.841, 8.612, 11.361], [0.914, 9.46, 8.92], [7.845, 2.907, 6.444], [10.426, 2.916, 11.78], [2.034, 0.015, 9.528], [8.814, 4.104, 5.923], [8.344, 1.584, 5.608], [6.611, 7.559, 8.24], [1.002, 4.284, 5.527], [5.262, 9.753, 6.599], [1.362, 9.98, 6.407], [8.335, 0.04, 6.131], [10.143, 5.045, 6.022], [8.943, 10.11, 12.915], [5.351, 8.254, 5.976], [8.136, 9.413, 16.41], [10.173, 0.294, 12.187], [2.798, 0.661, 8.234], [6.804, 5.349, 13.514], [7.349, 0.301, 10.632], [4.471, 1.073, 13.152], [9.176, 7.733, 5.82], [5.084, 4.227, 6.761], [10.095, 8.07, 7.116], [2.203, 3.553, 6.353], [0.196, 9.522, 7.472], [6.27, 3.27, 6.193], [4.989, 9.603, 8.186], [5.036, 1.978, 11.954], [9.394, 0.018, 7.386], [8.513, 1.338, 10.214], [4.546, 4.113, 9.959], [2.123, 1.965, 6.048], [3.029, 5.744, 11.746], [7.675, 9.89, 11.944], [5.826, 4.777, 10.766], [6.756, 10.362, 6.47], [8.835, 9.25, 5.202], [2.872, 7.32, 11.433], [4.15, 9.055, 12.867], [10.26, 2.956, 8.843], [2.582, 0.539, 6.635], [6.294, 7.138, 6.693], [3.032, 9.752, 10.53], [7.734, 7.048, 6.012], [1.673, 5.259, 12.5], [8.552, 3.98, 10.404], [5.781, 4.748, 12.447], [9.39, 8.423, 16.576], [9.808, 5.409, 12.408], [1.318, 1.172, 10.386], [10.331, 5.324, 7.624], [4.176, 2.716, 10.756], [0.501, 4.993, 10.133], [8.759, 2.705, 9.39], [5.849, 3.138, 12.749], [3.7, 4.014, 5.945], [5.969, 8.741, 9.149], [7.293, 2.147, 18.14], [1.986, 7.372, 22.291], [5.483, 0.689, 23.819], [0.235, 1.002, 21.992], [5.482, 3.496, 23.757], [2.27, 7.538, 20.088], [8.986, 2.122, 22.286], [5.614, 1.071, 17.877], [1.756, 7.182, 16.352], [1.983, 0.689, 23.814], [2.16, 6.596, 18.157], [5.339, 10.048, 19.224], [5.487, 8.749, 23.765], [5.487, 7.373, 22.296], [8.33, 2.64, 15.273], [7.514, 9.912, 17.882], [3.736, 10.038, 23.39], [2.008, 10.28, 19.926], [0.237, 10.04, 23.388], [7.293, 7.246, 18.307], [3.735, 1.004, 21.999], [8.986, 5.937, 23.816], [5.481, 5.936, 23.819], [7.24, 8.781, 21.814], [3.914, 3.514, 19.687], [0.235, 6.256, 21.997], [8.995, 1.064, 18.436], [0.403, 7.794, 18.374], [1.984, 5.936, 23.812], [3.735, 6.256, 21.996], [1.982, 3.496, 23.751], [7.235, 6.257, 22.003], [8.818, 0.489, 16.214], [3.729, 3.526, 21.802], [0.233, 4.785, 23.381], [5.43, 7.648, 20.111], [0.235, 8.776, 21.811], [5.582, 4.85, 20.061], [0.062, 3.72, 19.647], [3.732, 4.786, 23.383], [5.484, 2.122, 22.29], [8.932, 2.402, 20.141], [3.559, 5.139, 18.545], [7.237, 10.039, 23.395], [5.544, 2.309, 20.14], [1.984, 2.121, 22.283], [7.222, 8.785, 19.648], [1.989, 8.747, 23.76], [8.984, 3.498, 23.755], [0.23, 3.527, 21.798], [9.262, 6.461, 18.102], [0.897, 8.982, 16.513], [0.143, 9.156, 19.804], [9.011, 7.707, 20.15], [7.234, 3.53, 21.804], [7.236, 1.007, 22.005], [8.987, 8.748, 23.768], [8.885, 10.228, 19.97], [8.8, 4.888, 19.418], [7.234, 4.787, 23.388], [7.165, 3.652, 19.572], [3.615, 9.11, 19.78], [0.013, 2.429, 18.127], [8.99, 0.69, 23.816], [5.533, 6.146, 18.491], [1.974, 2.807, 20.02], [4.063, 9.052, 15.596], [4.36, 7.283, 17.285], [5.607, 0.769, 16.025], [3.744, 8.78, 21.809], [6.515, 4.643, 17.643], [8.987, 7.375, 22.296], [0.692, 5.284, 18.573], [2.943, 9.01, 17.774], [8.21, 0.617, 13.986], [0.07, 8.215, 13.797], [0.838, 9.139, 14.461], [2.655, 0.016, 14.099], [9.022, 5.604, 16.444], [0.59, 6.989, 13.635], [4.277, 5.377, 12.717], [3.908, 2.146, 18.128], [1.756, 1.546, 13.032], [9.338, 8.606, 13.364], [5.73, 9.953, 14.244], [3.841, 8.464, 16.753], [1.882, 1.219, 18.07], [1.838, 0.298, 16.141], [0.129, 10.309, 18.098], [8.464, 1.349, 15.145], [7.498, 4.589, 15.435], [0.516, 5.896, 12.85]]}, "structure_after_r2SCAN": {"cell_angstrom": [10.5, 10.5, 29.0], "elements": "O O O O O Si O Si O O O O Si O Si O Si O Si O O O O Si O Si Si Si O Si O O O Si O Si Si O Si Si O O Si O O Si O Si O O O O O O O Si Si O O O O Si O O O O O O Si O O Si O Hf O O O O Hf Hf O O Hf O O Hf O O Hf O Hf O O O O O Hf O Hf O O O O O O O Hf O O O Hf Hf Hf O O Hf O Hf Hf O O O Hf Hf Hf O O O O O O Hf Hf Hf O O Hf O O O O O O Hf O O O B O Y O O O O O O Y B Y O O B Y B", "tags": "00010111010101100110000000010110111000000010110111001100010111111011110112222121121122112121222212112222122121122112121222111122211211121111121211111111111111111111", "positions_angstrom": [[1.98, 3.914, 7.941], [7.871, 2.614, 8.059], [5.545, 5.747, 6.563], [5.224, 8.248, 10.43], [4.013, 0.08, 5.983], [0.895, 1.614, 11.748], [3.368, 5.12, 10.326], [9.989, 4.338, 11.222], [9.98, 6.447, 5.181], [7.624, 9.069, 15.257], [4.756, 4.007, 8.331], [6.137, 0.975, 11.126], [0.583, 4.335, 8.671], [7.242, 9.721, 9.458], [3.954, 8.661, 11.357], [0.914, 9.46, 8.92], [7.845, 2.907, 6.444], [10.456, 2.912, 11.776], [2.048, 0.006, 9.51], [8.814, 4.104, 5.923], [8.344, 1.584, 5.608], [6.611, 7.559, 8.24], [1.002, 4.284, 5.527], [5.262, 9.753, 6.599], [1.362, 9.98, 6.407], [8.335, 0.04, 6.131], [10.143, 5.045, 6.022], [9.243, 10.16, 12.826], [5.351, 8.254, 5.976], [8.694, 9.658, 16.225], [10.509, 0.285, 12.114], [2.798, 0.661, 8.234], [7.036, 5.549, 13.38], [7.476, 0.271, 10.631], [4.781, 1.35, 13.271], [9.176, 7.733, 5.82], [5.084, 4.227, 6.761], [10.095, 8.07, 7.116], [2.203, 3.553, 6.353], [0.196, 9.522, 7.472], [6.27, 3.27, 6.193], [4.989, 9.603, 8.186], [5.318, 2.11, 11.963], [9.394, 0.018, 7.386], [8.585, 1.351, 10.208], [4.662, 4.208, 9.948], [2.123, 1.965, 6.048], [3.196, 5.757, 11.818], [7.954, 9.863, 11.903], [5.942, 4.96, 10.677], [6.756, 10.362, 6.47], [8.835, 9.25, 5.202], [3.047, 7.354, 11.638], [4.441, 9.287, 12.74], [10.26, 2.956, 8.843], [2.582, 0.539, 6.635], [6.294, 7.138, 6.693], [3.0, 9.727, 10.563], [7.734, 7.048, 6.012], [1.826, 5.234, 12.519], [8.588, 3.999, 10.429], [6.016, 4.876, 12.352], [9.949, 8.662, 16.426], [9.951, 5.375, 12.486], [1.409, 1.274, 10.258], [10.331, 5.324, 7.624], [4.433, 2.798, 10.769], [0.532, 4.997, 10.14], [8.768, 2.729, 9.388], [6.261, 3.272, 12.579], [3.7, 4.014, 5.945], [5.999, 8.756, 9.123], [7.99, 2.428, 17.922], [2.701, 7.65, 22.069], [6.198, 0.967, 23.597], [0.95, 1.28, 21.77], [6.197, 3.774, 23.535], [2.952, 7.743, 19.854], [9.702, 2.4, 22.064], [6.312, 1.322, 17.751], [2.593, 7.565, 16.232], [2.698, 0.967, 23.592], [2.789, 6.782, 17.994], [6.054, 10.318, 19.133], [6.202, 9.027, 23.543], [6.202, 7.651, 22.073], [8.855, 2.852, 15.02], [8.159, 10.194, 17.713], [4.452, 10.315, 23.168], [2.694, 10.474, 19.765], [0.952, 10.317, 23.166], [7.95, 7.516, 18.109], [4.45, 1.281, 21.777], [9.701, 6.214, 23.594], [6.196, 6.213, 23.596], [7.955, 9.059, 21.592], [4.6, 3.763, 19.449], [0.95, 6.533, 21.775], [9.685, 1.322, 18.211], [1.065, 8.021, 18.147], [2.699, 6.213, 23.59], [4.45, 6.534, 21.774], [2.697, 3.774, 23.529], [7.95, 6.535, 21.781], [9.406, 0.708, 15.962], [4.444, 3.803, 21.579], [0.948, 5.063, 23.159], [6.162, 7.892, 19.95], [0.95, 9.054, 21.588], [6.28, 5.138, 19.851], [0.76, 3.938, 19.408], [4.446, 5.064, 23.161], [6.199, 2.399, 22.068], [9.63, 2.665, 19.916], [4.268, 5.392, 18.282], [7.952, 10.317, 23.173], [6.248, 2.594, 19.912], [2.699, 2.399, 22.061], [7.926, 9.053, 19.464], [2.704, 9.025, 23.538], [9.699, 3.775, 23.533], [0.945, 3.805, 21.576], [9.89, 6.713, 17.854], [1.462, 9.229, 16.305], [0.853, 9.416, 19.584], [9.708, 7.964, 19.936], [7.948, 3.808, 21.582], [7.951, 1.284, 21.783], [9.702, 9.026, 23.546], [9.589, 10.497, 19.766], [9.495, 5.14, 19.19], [7.949, 5.064, 23.166], [7.869, 3.932, 19.342], [4.341, 9.286, 19.495], [0.718, 2.646, 17.907], [9.705, 0.968, 23.594], [6.19, 6.424, 18.328], [2.677, 3.074, 19.803], [4.631, 9.228, 15.452], [4.87, 7.903, 17.585], [6.259, 0.946, 15.927], [4.459, 9.057, 21.587], [7.166, 4.947, 17.423], [9.702, 7.653, 22.074], [1.334, 5.476, 18.283], [3.557, 9.716, 17.559], [8.549, 0.789, 13.806], [0.394, 8.253, 13.745], [1.269, 9.17, 14.273], [2.97, 0.213, 13.792], [9.642, 5.854, 16.2], [0.772, 6.958, 13.69], [4.469, 5.33, 12.733], [4.592, 2.401, 17.926], [2.039, 1.764, 12.81], [9.667, 8.689, 13.344], [6.139, 10.14, 14.135], [4.359, 8.916, 16.694], [2.602, 1.394, 17.781], [2.263, 0.546, 15.817], [0.787, 10.548, 17.881], [8.935, 1.549, 14.917], [8.106, 4.834, 15.163], [0.68, 5.866, 12.895]]}, "run_times": ["melt and quench of 2 cells with the learned potential PET-MAD, 64 runs (164 atoms): 2,114 to 5,485 s each on 4 vCPUs (AMD EPYC, Intel Xeon).", "r²SCAN relaxation, 128 runs (164 atoms): 118 to 1,173 s each on 16 vCPUs (AMD EPYC, Intel Xeon).", "HSE06 single point, 4 runs (164 atoms): 602 to 1,145 s each on 16 vCPUs (Intel Xeon)."]}